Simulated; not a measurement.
{"formula": "FrRb2SiF7", "space_group": "P4/mbm", "property": "electric field gradients and quadrupole couplings", "method": {"name": "r²SCAN", "program": "dft", "known_error": "In our tests on 74 crystals, 83 quadrupole couplings of various elements lay typically 10% from the measured ones, and within 25% four times in five, though small ones can be far off."}, "notes": ["The gradients are for atoms at rest. Vzz is the tensor's principal value of largest size. A coupling is the size of eQVzz/h, for the isotope's tabulated quadrupole moment Q (Stone, IAEA, INDC(NDS)-0833, 2021). A site's number counts its element's sites in the structure's order.", "We haven't compared a gradient at Fr with measurement, so the known error doesn't cover it.", "The values leave out spin–orbit coupling.", "The remaining notes are on the crystal's structure and ground state.", "Nearly all the compounds of Fr from which the hull is built are copies of like elements' compounds, so a missing competing phase is likelier than usual.", "The gap of a halide in r²SCAN is typically 25 to 35% too narrow, by our tests.", "With spin–orbit coupling a gap in r²SCAN is usually too narrow, so it needn't be nearer the real one than the gap without."], "values": {"sites": {"Fr": {"Vzz_1e21_V_per_m2": -11.4, "asymmetry": 0.0}, "Rb": {"Vzz_1e21_V_per_m2": -0.97, "asymmetry": 0.6, "Vzz_axis": "at right angles to c", "isotope": "87Rb", "quadrupole_coupling_size_MHz": 3.12, "highest_NQR_line_MHz": 1.65}, "Si": {"Vzz_1e21_V_per_m2": -0.51, "asymmetry": 0.49}, "F1": {"Vzz_1e21_V_per_m2": -1.55, "asymmetry": 0.0}, "F2": {"Vzz_1e21_V_per_m2": 11.0, "asymmetry": 0.07}, "F3": {"Vzz_1e21_V_per_m2": 11.6, "asymmetry": 0.05}}}, "structure": {"cell": {"a": 8.111, "c": 5.89}, "sites": [["Fr", "2a", 0, 0, 0], ["Rb", "4h", 0.1939, 0.6939, 0.5], ["Si", "2d", 0, 0.5, 0], ["F", "2b", 0, 0, 0.5], ["F", "4g", 0.1472, 0.6472, 0], ["F", "8k", 0.3958, 0.8958, 0.2062]], "relaxed_in": "r²SCAN", "starting_structure": "a guess, made by putting other elements into another crystal's structure, with its cell estimated from like compounds, by learned potentials and a fit to DFT's volumes"}, "ground_state": {"method": "r²SCAN", "program": "dft", "energy_above_hull_meV_per_atom": 0, "magnetic_order": "none"}, "run_times": {"this_property": ["r²SCAN single point with electric field gradients (22 atoms, 175 k-points): 34 s on 4 vCPUs (Intel Xeon)."]}}